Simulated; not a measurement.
{"formula": "Cs2Rb3NpO6", "space_group": "C2/m", "property": "Bader charges", "method": {"name": "r²SCAN, with Bader's analysis of the density", "program": "our DFT code", "known_error": "In our tests on over 100 crystals, our DFT code's and VASP's mean charges of an element differed by 0.01 e in the median, and by about 0.3 e at most, in perchlorates, where our DFT code's match a calculation with all the electrons."}, "notes": ["A Bader charge is not an oxidation state: in a salt it's usually smaller, and in an alloy it also counts how the atoms share the space.", "Our own script averages the atoms' charges, and gives any maximum of the density on a bond between two like atoms of a non-metal or metalloid to those atoms.", "The values leave out spin–orbit coupling.", "The remaining notes are on the crystal's structure and ground state.", "Where empty 5f levels set the gap, that in r²SCAN can be far narrower than a hybrid functional's, and we haven't tested it against measurement.", "With spin–orbit coupling a gap in r²SCAN is usually too narrow, so it needn't be nearer the real one than the gap without."], "structure": {"cell": {"a": 7.081, "b": 12.206, "c": 6.617, "beta": 111.56}, "sites": [["Cs", "4g", 0, 0.1672, 0], ["Rb", "2c", 0, 0, 0.5], ["Rb", "4h", 0, 0.3399, 0.5], ["Np", "2b", 0, 0.5, 0], ["O", "4i", 0.3292, 0, 0.188], ["O", "8j", 0.1814, 0.3828, 0.1957]], "relaxed_in": "r²SCAN", "starting_structure": "a calculated one from the Alexandria database"}, "values": {"mean_charges_e": {"Cs": 0.83, "Rb": 0.84, "Np": 2.85, "O": -1.17}, "mean_basin_volumes_Å3": {"Cs": 33.9, "Rb": 27.6, "Np": 13.4, "O": 17.0}}, "ground_state": {"method": "r²SCAN", "program": "our DFT code", "energy_above_hull_meV_per_atom": 13, "magnetic_order": "none"}, "run_times": {"this_property": ["Our DFT code, r²SCAN single point with Bader charges (12 atoms, 135 k-points): 57 s on 4 vCPUs (Intel Xeon)."]}}